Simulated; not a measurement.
{"formula": "Zr3Al4C6", "space_group": "R-3m", "property": "optical response and colour of a metal", "method": {"name": "r²SCAN", "program": "dft", "known_error": "In our tests on 21 metals, its reflectance near 633 nm missed the measured one by 4 percentage points in the median, but by 19 to 28 in copper, TiN and AuAl₂, and in an earlier test by 38 in VN."}, "notes": ["The spectrum is that of independent particles, without local fields or spin–orbit coupling. The free electrons' damping isn't calculated, but taken as 0.1 eV. The transitions between bands are smeared by 0.1 eV, and their lifetimes, which would smooth peaks and dips, are left out.", "A reflectance is a flat surface's at normal incidence, and the colour is that of its mirror reflection in daylight. They and ε are means over polarisations. The film is free-standing and has that mean ε, and the sunlight is AM1.5G. The sphere is far smaller than the wavelength, and a value for a range is a mean over photon energy. The dip is the lowest clear local minimum from 390 to 750 nm, and its place is only rough.", "The lowest plasmon is taken as the first energy at which ε₁ rises through zero with an ε₂ under 2, or under 5 if that zero is sharp. The strongest peak of energy loss can lie far higher. Over 8 eV ε₁ often grazes zero, so the plasmon can be many eV wide, and another zero could have counted. Its energy hasn't been tested against measurement.", "The remaining notes are on the crystal's structure and ground state.", "A measured crystal that otherwise matches it is reported with a distortion to a lower symmetry, which the calculated one lacks."], "structure": {"cell": {"a": 3.34, "c": 49.184}, "sites": [["Zr", "3a", 0, 0, 0], ["Zr", "6c", 0, 0, 0.3885], ["Al", "6c", 0, 0, 0.148], ["Al", "6c", 0, 0, 0.2314], ["C", "6c", 0, 0, 0.0837], ["C", "6c", 0, 0, 0.192], ["C", "6c", 0, 0, 0.3055]], "relaxed_in": "r²SCAN", "starting_structure": "a measured one from the Crystallography Open Database"}, "values": {"unscreened_plasma_energy_of_free_electrons_eV": 2.61, "least_unscreened_plasma_energy_over_polarisations_eV": 0.92, "polarisation_of_plasmon_and_onset": "across c", "lowest_plasmon_eV": 20.04, "interband_onset_eV": null, "reflectance_percent": {"450 nm": 31, "550 nm": 26, "633 nm": 29, "650 nm": 31}, "permittivity_at_633_nm": {"ε1": 3.3, "ε2": 6.6}, "dip_in_reflectance": {"wavelength_nm": 560, "reflectance_percent": 26}, "interband_ε2": {"0.5 eV": 12, "0.75 eV": 7.9, "1 eV": 12, "1.25 eV": 15, "1.5 eV": 16, "2 eV": 6.3, "3 eV": 7.0, "5 eV": 7.0}, "colour_CIELAB": {"L*": 59, "a*": 4, "b*": -5, "C*": 6}, "sunlight_absorbed_by_an_opaque_piece_percent": 62, "daylight_through_a_10_nm_film_percent": 55, "width_of_hyperbolic_range_eV": 0.12, "absorption_of_a_small_sphere_in_water_um2_per_um3": {"400 to 700 nm": 13, "700 to 1350 nm": 7.7}, "mean_interband_ε2_from_800_to_2500_nm": 12}, "ground_state": {"method": "r²SCAN", "program": "dft", "energy_above_hull_meV_per_atom": 33, "magnetic_order": "none"}, "notes_on_the_results": {"notes": ["The free electrons' plasma energy is 2.61 eV (3.1 across c and 0.9 along c). The plasmon is given for light polarised across c, where the crystal conducts best. That polarisation's ε₁ first rises through zero at 0.77 eV, but with an ε₂ of 6.9 that is too damped to count as a plasmon. The lowest zero that is sharp, or has little loss, is the plasmon at 20.04 eV.", "Up to 8 eV, the mean ε₂ of the transitions between bands has local peaks of 17 at 1.4 eV, 8.2 at 3.4 eV and 11 at 5.8 eV. For light polarised across c, the ε₂ of the transitions between bands is already over 1 at 0.3 eV, the lowest energy that is looked at, so no onset is given. A clear window, in which it stays under 1 just above the plasmon, is looked for only where the plasmon lies under 5 eV.", "At 633 nm, depending on the polarisation, it reflects 27% across c and 32% along c, a contrast of 4 points by the unrounded values.", "Between 0.5 and 5 eV, a small sphere of it in water absorbs with its most prominent peak at 1.80 eV, where its cross-section for each volume is 17 μm² per μm³ and ε is 0.97 + 7.6i for the polarisation that absorbs most. By 5 eV that cross-section has risen further, to 24. The sphere's plasmon needs ε₁ near −3.5 and a small ε₂.", "From 0.3 eV, the lowest energy that is looked at, to 0.42 eV the crystal is hyperbolic: ε₁ is negative for one polarisation and positive for another, and in both larger in size than ε₂. The loss matters least at 0.34 eV, where ε is −73 + 40i across c and 25 + 21i along c. Its upper end is set by the positive ε₁, where ε is 23 + 24i along c.", "The remaining notes are on the crystal's structure and ground state.", "The crystal's relaxation began in space group R3m with 13 atoms in the primitive cell, and ended within 0.03 Å of the higher symmetry of space group R-3m."]}, "run_times": {"this_property": ["r²SCAN single point with independent-particle optics (13 atoms, 392 k-points, 66 empty bands): 8.7 min on 4 vCPUs (AMD EPYC)."]}}